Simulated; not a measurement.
{"formula": "InSe", "space_group": "I4/mmm", "property": "effective masses", "method": {"name": "HSE06 with spin–orbit coupling and without phonons, as the bare bands' conductivity masses, averaged over each edge's carriers at 300 K", "program": "dft"}, "notes": ["Coordinates of k are in the reciprocal axes of the conventional cell."], "caution": "Some of these results are doubtful; see the notes after them.", "values": {"electron_mass_mₑ": 0.22, "electron_mass_in_the_lightest_direction_mₑ": 0.086, "electron_mass_in_the_heaviest_direction_mₑ": 0.87, "electron_density_of_states_mass_mₑ": 0.69, "effective_density_of_conduction_states_at_300_K_per_cm3": 1.4e+19, "hole_mass_mₑ": 0.22, "hole_mass_in_the_lightest_direction_mₑ": 0.17, "hole_mass_in_the_heaviest_direction_mₑ": 0.51, "hole_density_of_states_mass_mₑ": 0.58, "effective_density_of_valence_states_at_300_K_per_cm3": 1.1e+19}, "measured": ["Measured on InSe (phase not stated): electron mass 0.143 m_e.", "Measured on InSe (hexagonal): hole mass 0.5 m_e (in the basal plane).", "Measured on InSe (γ, R3m): hole mass 0.73 m_e (in the basal plane, photoluminescence)."], "structure": {"cell": {"a": 4.173, "c": 11.504}, "sites": [["In", "4e", 0, 0, 0.1228], ["Se", "4e", 0, 0, 0.3528]], "relaxed_in": "r²SCAN", "starting_structure": "a calculated one from the Materials Cloud three-dimensional crystals database, as copied in the data set Massive Atomic Diversity"}, "ground_state": {"method": "r²SCAN", "program": "dft", "energy_above_hull_meV_per_atom": 76, "magnetic_order": "none"}, "notes_on_the_results": {"notes": ["Electrons at 300 K, from the DFT code's levels in HSE06, with spin–orbit coupling. The sums are on a k-mesh of 47,040 points, which is filled where there are carriers. HSE06's levels were found at 172 distinct points, and give a gap of 0.13 eV. The electrons lie in two valleys at the zone-boundary point k = (0.5, 0.5, 0.5). Another minimum is 0.07 eV further from the gap, in two valleys near k = (0, 0, 0.79).", "Over all their valleys, the conductivity mass is 0.87 mₑ in the ab plane and 0.086 along c, with a harmonic mean of 0.22. The density-of-states mass is 0.69 mₑ, and so the complexity factor is 5.8, which is that mass over the conductivity mass's harmonic mean in all three directions, both unrounded, to the power 3/2. Among the calculated states within 0.1 eV of the edge and the valleys within 0.2 eV, the next band lies at least 2.43 eV higher at the same wavevector.", "HSE06 can misplace one valley against another by 0.1 eV. The assured values, the least that are left with any one moved that far, though none beyond 0.2 eV is moved towards the edge, are 0.50 mₑ for the density-of-states mass and 4.2 for the complexity factor. With such a move either way, of the farther valleys too, or with none, the conductivity mass is estimated at 0.086 to 0.092 mₑ in whichever direction is then lightest, and 0.42 to 0.90 in the heaviest.", "By our limits, HSE06 was made self-consistent on a thinned k-mesh here. In our tests such a mesh left light masses up to 7% off where the direct gap was under 0.8 eV.", "Holes at 300 K, from the DFT code's levels in HSE06, with spin–orbit coupling. The sums are on a k-mesh of 54,080 points, which is filled where there are carriers. HSE06's levels were found at 113 distinct points, and give a gap of 0.13 eV. The holes lie in four valleys that take in k = (0.38, 0, 0) and the points equivalent to it.", "Over all their valleys, the conductivity mass is 0.17 mₑ in the ab plane and 0.51 along c, with a harmonic mean of 0.22. The density-of-states mass is 0.58 mₑ, and so the complexity factor is 4.4, which is that mass over the conductivity mass's harmonic mean in all three directions, both unrounded, to the power 3/2. Among the calculated states within 0.1 eV of the edge, the next band lies at least 1.13 eV lower at the same wavevector.", "The remaining notes are on the crystal's structure and ground state.", "The crystal lies 76 meV per atom above another structure of this formula, one from the Materials Project in space group P6_3/mmc.", "The ground state's bands, in r²SCAN, touch or overlap only slightly, and that functional can close a real gap."], "on_the_method": {"known_error": "We have no test on so narrow a gap, and in our tests on 15 crystals without moments and with gaps over 1 eV, HSE06's electron masses were typically 10% from the measured ones, while holes' are less sure."}}, "run_times": {"this_property": ["HSE06 single point with band energies (4 atoms, 147 k-points, bands at 5 k-points): 40 s on 16 vCPUs (AMD EPYC).", "r²SCAN single point with band energies, 2 runs (4 atoms, 75 k-points): 3 s (bands at 51 k-points) and 3 s (bands at 52 k-points) on 4 vCPUs (AMD EPYC).", "HSE06+SOC single point with band energies, 26 runs (4 atoms, 75 k-points): from 52 s (bands at 1 k-point) to 7.3 min (bands at 27 k-points) on 16 vCPUs (AMD EPYC), summing to 89 min.", "Together these used 24 vCPU-hours."]}}